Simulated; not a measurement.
{"formula": "MnCoSi2", "space_group": "P4/mmm", "property": "magnetocrystalline anisotropy and orbital moments", "method": {"name": "r²SCAN with spin–orbit coupling, in the projected form, by second variation, summed by tetrahedra", "program": "dft", "known_error": "On 20 ferromagnetic metals in our tests, given their measured structures and orders, it had the measured easy direction for 16 and the anisotropy constant within a factor of two for 10, but another order can reverse its sign. r²SCAN has no unique form for spins that can tilt. On 60 random magnets with small cells, in the DFT code but with smearing, older PAW data and coarser k-meshes, the spin–orbit part in its multicollinear form, which we trust less, differed from the projected form's by a median of 21%, and had the other sign for 6. In the projected form, second variation came within 10% of self-consistent runs for 56 of the 58 of those that had both."}, "notes": ["The anisotropy is for 0 K, and includes the dipolar energy. We haven't tested the orbital moments against measurements.", "The remaining notes are on the crystal's structure and ground state.", "r²SCAN puts the magnetic metals Cr, Fe and Co too low in energy beside many of their compounds, so one that has been made can seem unstable, most of all where that element is among its competing phases."], "caution": "The crystal's structure or ground state is in some doubt; see the notes after the results.", "structure": {"cell": {"a": 3.854, "c": 2.788}, "sites": [["Mn", "1a", 0, 0, 0], ["Co", "1c", 0.5, 0.5, 0], ["Si", "2e", 0, 0.5, 0.5]], "relaxed_in": "r²SCAN", "starting_structure": "a calculated one from the Alexandria database"}, "values": {"anisotropy_constant_MJ_per_m3": 0.026, "anisotropy_energy_meV_per_magnetic_atom": 0.0066, "easy_axis": "c", "direction_is_clear_of_the_k_point_error": true, "orbital_moments_μB": {"spins along c": {"Mn": 0.003, "Co": 0.005}, "spins along a": {"Mn": 0.005, "Co": 0.012}}}, "ground_state": {"method": "r²SCAN", "program": "dft", "energy_above_hull_meV_per_atom": 99, "magnetic_order": "ferromagnetic", "kind_of_order_is_decided_in_this_method": false}, "notes_on_the_results": {"notes": ["Spin–orbit coupling is added to the collinear state by second variation. In r²SCAN the spin moments within atomic spheres are Mn −0.13, Co 0.33 μB.", "The easy axis is c. Spins at right angles to it, along a, cost 0.0066 meV per magnetic atom more, so K = 0.0255 MJ/m³, to within about 0.0032 from the k-points and how they are summed.", "In meV per magnetic atom, the energy along a less that along c is made of +0.0057 from spin–orbit coupling in second variation with smearing, +0.0000 from removing the smearing and +0.0009 from the dipolar fields between the atoms (without a sample's shape). Half the change in each element's spin–orbit energy is Mn +0.0003, Co +0.0056, Si −0.0003. That splits what two elements cause together equally between them, and would add up to the first part if second order were exact.", "Orbital moments are means over a site's atoms, projected on orthogonalised (Löwdin) atomic orbitals, in second variation, and positive where parallel to the atom's spin.", "The dipolar part is summed over the spin density of the run without spin–orbit coupling. It leaves out each atom's field on itself, taking an atom to be all the points that lie nearest to it. With touching spheres as the atoms, it would be +0.0007 meV per magnetic atom, in place of +0.0009.", "In its projected form, r²SCAN sees the spin density only along the direction that is being tested, so a tilt of the spins away from that direction has no exchange field.", "The finest k-mesh has 8,192 points. The directions' energies are summed on it by tetrahedra, which have no smearing but converge more slowly with the k-mesh. The density, the spin and orbital moments and the elements' shares have a Gaussian smearing of 0.1 eV. The PAW data and the cutoff, of 561 eV, are the defaults of the DFT code.", "The remaining notes are on the crystal's structure and ground state.", "Another structure of this formula, one from the Materials Project in space group P2_1, lies 47 meV per atom below the crystal.", "The magnetic order is undecided, since the lowest states are too close to rank with confidence. DFT often gives a metal weak moments that the real one lacks, so this one's may not be real."]}, "run_times": {"this_property": ["r²SCAN single point (4 atoms, 1,024 k-points, spin-polarised): 10 s on 4 vCPUs (Intel Xeon).", "NumPy and SciPy, dipolar sum over the spin density: 2 s on 4 vCPUs (Intel Xeon).", "r²SCAN single point with force-theorem magnetic anisotropy, continued from the converged state (4 atoms, 1,024 k-points, 8,192-point k-mesh for the non-self-consistent bands, spin-polarised): 68 s on 4 vCPUs (Intel Xeon).", "Together these used 5.3 vCPU-minutes."]}}